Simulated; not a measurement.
{"formula": "Rb2CrCl3F", "space_group": "Immm", "property": "band gap", "method": {"name": "HSE06, without phonons or spin–orbit coupling", "program": "dft", "known_error": "In our tests on 44 magnetic insulators of 3d metals, HSE06 missed the measured gap, mostly an edge of absorption, by 0.7 eV on average, and was usually too wide."}, "notes": ["Whether the gap is direct is judged in the zone of the magnetic cell, which is twice as large as the crystal's primitive cell and folds its bands.", "Excitations within a partly filled d shell can absorb light far below this gap.", "The remaining notes are on the crystal's structure and ground state.", "r²SCAN+U+rVV10 can choose the wrong magnetic order, or give one to a crystal that really has none."], "caution": "The crystal's structure or ground state is in some doubt; see the notes after the results.", "structure": {"cell": {"a": 4.012, "b": 5.201, "c": 16.649}, "sites": [["Rb", "4i", 0, 0, 0.3509], ["Cr", "2a", 0, 0, 0], ["Cl", "2d", 0.5, 0, 0.5], ["Cl", "4i", 0, 0, 0.155], ["F", "2b", 0, 0.5, 0.5]], "relaxed_in": "r²SCAN+U+rVV10 (U = 1 eV on Cr)", "starting_structure": "a calculated one from the Alexandria database"}, "values": {"band_gap_eV": 2.7, "gap_type": "indirect", "least_direct_gap_eV": 3.23, "sizes_of_the_largest_moments_within_atomic_spheres_μB": {"Cr": 3.14}}, "ground_state": {"method": "r²SCAN+U+rVV10", "program": "dft", "energy_above_hull_meV_per_atom": 19, "band_gap_eV": 1.15, "magnetic_order": "antiferromagnetic"}, "notes_on_the_results": {"notes": ["The remaining notes are on the crystal's structure and ground state.", "The lowest calculated mixture of competing phases rests on the fitted energy of Cr, with which that metal's compounds are usually off by 0.1 eV for each of its atoms, and seldom by over 0.3. Alloys and other metal-rich compounds of Cr are left out in r²SCAN+U+rVV10, and one of them might lower the mixture."]}, "run_times": {"this_property": ["HSE06 single point with band energies (14 atoms, 30 k-points, bands at 4 k-points, spin-polarised): 41 s on 16 vCPUs (Intel Xeon)."]}}